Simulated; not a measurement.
{"formula": "K2BePo2", "space_group": "Ibam", "property": "Bader charges", "method": {"name": "r²SCAN+rVV10, with Bader's analysis of the density", "program": "our DFT code", "known_error": "In our tests on over 100 crystals, our DFT code's and VASP's mean charges of an element differed by 0.01 e in the median, and by about 0.3 e at most, in perchlorates, where our DFT code's match a calculation with all the electrons."}, "notes": ["A Bader charge is not an oxidation state: in a salt it's usually smaller, and in an alloy it also counts how the atoms share the space.", "Our own script averages the atoms' charges, and gives any maximum of the density on a bond between two like atoms of a non-metal or metalloid to those atoms.", "The values leave out spin–orbit coupling.", "The remaining notes are on the crystal's structure and ground state.", "Nearly all the compounds of Po from which the hull is built are copies of like elements' compounds, so a missing competing phase is likelier than usual.", "Without spin–orbit coupling, the gap in r²SCAN+rVV10 of a compound of Pb, Bi or Po can be far wider than the real one, as it is in PbTe and Bi₂Te₃.", "With spin–orbit coupling a gap in r²SCAN+rVV10 is usually too narrow, so it needn't be nearer the real one than the gap without."], "structure": {"cell": {"a": 7.272, "b": 14.065, "c": 6.799}, "sites": [["K", "8j", 0.1806, 0.3595, 0], ["Be", "4a", 0, 0, 0.25], ["Po", "8j", 0.1828, 0.1035, 0]], "relaxed_in": "r²SCAN+rVV10", "starting_structure": "a guess, made by putting other elements into another crystal's structure, with its cell estimated from like compounds, by learned potentials and a fit to DFT's volumes"}, "values": {"mean_charges_e": {"K": 0.78, "Be": 1.44, "Po": -1.5}, "mean_basin_volumes_Å3": {"K": 23.7, "Be": 4.2, "Po": 61.2}}, "ground_state": {"method": "r²SCAN+rVV10", "program": "our DFT code", "energy_above_hull_meV_per_atom": 0, "magnetic_order": "none"}, "run_times": {"this_property": ["Our DFT code, r²SCAN+rVV10 single point with Bader charges (10 atoms, 135 k-points): 52 s on 4 vCPUs (Intel Xeon)."]}}